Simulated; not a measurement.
{"formula": "MgSe2", "space_group": "Pa-3", "property": "phonon spectrum", "method": {"name": "harmonic phonons by finite displacements in r²SCAN", "program": "The DFT code for the forces and phonopy 4.13 for the interpolation, with our own scripts for the force constants and sums", "known_error": "In our tests of r²SCAN on insulators without moments, the highest optical frequency at Γ, without any longitudinal shift, was typically 1.3% from the measured one (91 crystals) and the entropy at 298 K 1.2% (62), with nine in ten within about 6 and 4%, but one soft polar mode was 30% too low."}, "notes": ["The force constants are from frozen waves at 4 distinct wavevectors, on a superlattice that is at least 12 Å across.", "The LO–TO splitting is from Born charges and ε∞ found by perturbation theory with r²SCAN.", "The optical frequencies at Γ are without the shift of the longitudinal modes.", "The sums over the modes are given whether or not the crystal survives to each temperature, and leave out anharmonicity and thermal expansion.", "An instability between the calculated wavevectors could be missed, as could a weak one to a uniform strain.", "The Debye temperature is that of a Debye spectrum with the same mean frequency, and can lie far from the usual one, which rests on the sound waves.", "The dispersion's lines are in the reciprocal axes of the conventional cell, and run from Γ up to the wave that doubles the primitive cell. A point with * is interpolated, which is least sure for the lowest branches, and can make a real mode imaginary. At ζ = 0 the longitudinal modes have their shift for that direction.", "The remaining notes are on the crystal's structure and ground state.", "The gap in r²SCAN is typically 20 to 30% too narrow, by our tests."], "structure": {"cell": {"a": 6.473}, "sites": [["Mg", "4a", 0, 0, 0], ["Se", "8c", 0.394, 0.394, 0.394]], "relaxed_in": "r²SCAN", "starting_structure": "a calculated one from the Materials Project"}, "values": {"has_imaginary_modes": false, "highest_frequency_cm-1": 296, "optical_frequencies_at_gamma_cm-1": [82, 82, 86, 86, 86, 90, 112, 112, 112, 132, 132, 132, 153, 153, 154, 154, 154, 214, 214, 214, 222, 232, 232, 233, 233, 233, 246, 246, 246, 273, 273, 273, 273], "highest_longitudinal_frequency_at_gamma_cm-1": 296, "frequencies_at_zone_boundary_cm-1": {"X": [61, 61, 61, 61, 100, 100, 101, 101, 105, 105, 113, 113, 121, 121, 123, 123, 146, 146, 151, 151, 218, 218, 219, 219, 236, 236, 245, 245, 249, 249, 257, 257, 274, 274, 274, 274], "M": [82, 82, 82, 82, 94, 94, 94, 94, 102, 102, 102, 102, 125, 125, 125, 125, 137, 137, 137, 137, 221, 221, 221, 221, 244, 244, 244, 244, 263, 263, 263, 263, 277, 277, 277, 277], "R": [87, 87, 87, 87, 90, 90, 90, 90, 103, 103, 103, 103, 106, 106, 106, 106, 140, 140, 140, 140, 225, 225, 225, 225, 243, 243, 243, 243, 269, 269, 269, 269, 292, 292, 292, 292]}, "dispersion_cm-1": {"(ζ, 0, 0)": {"ζ = 0": [0, 0, 0, 82, 82, 86, 86, 86, 90, 112, 112, 112, 132, 132, 132, 153, 153, 154, 154, 154, 214, 214, 216, 222, 232, 232, 233, 233, 240, 246, 246, 273, 273, 273, 273, 296], "ζ = 1/4*": [34, 34, 59, 77, 80, 86, 92, 92, 98, 109, 110, 111, 130, 133, 135, 144, 144, 150, 150, 153, 216, 216, 217, 222, 233, 236, 236, 239, 242, 247, 249, 272, 273, 273, 273, 285], "ζ = 1/2": [61, 61, 61, 61, 100, 100, 101, 101, 105, 105, 113, 113, 121, 121, 123, 123, 146, 146, 151, 151, 218, 218, 219, 219, 236, 236, 245, 245, 249, 249, 257, 257, 274, 274, 274, 274]}, "(ζ, ζ, 0)": {"ζ = 0": [0, 0, 0, 82, 82, 86, 86, 86, 90, 112, 112, 112, 132, 132, 132, 153, 153, 154, 154, 154, 214, 214, 216, 222, 232, 232, 233, 233, 240, 246, 246, 273, 273, 273, 273, 296], "ζ = 1/4*": [47, 49, 77, 80, 83, 87, 88, 92, 104, 105, 110, 111, 127, 131, 134, 136, 142, 145, 148, 148, 216, 218, 218, 222, 236, 237, 240, 244, 244, 250, 251, 272, 274, 274, 274, 285], "ζ = 1/2": [82, 82, 82, 82, 94, 94, 94, 94, 102, 102, 102, 102, 125, 125, 125, 125, 137, 137, 137, 137, 221, 221, 221, 221, 244, 244, 244, 244, 263, 263, 263, 263, 277, 277, 277, 277]}, "(ζ, ζ, ζ)": {"ζ = 0": [0, 0, 0, 82, 82, 86, 86, 86, 90, 112, 112, 112, 132, 132, 132, 153, 153, 154, 154, 154, 214, 214, 216, 222, 232, 232, 233, 233, 240, 246, 246, 273, 273, 273, 273, 296], "ζ = 1/4*": [56, 56, 80, 80, 82, 90, 98, 99, 99, 106, 108, 108, 124, 124, 132, 136, 136, 140, 140, 146, 217, 220, 220, 223, 237, 237, 244, 244, 253, 253, 258, 271, 275, 275, 275, 288], "ζ = 1/2": [87, 87, 87, 87, 90, 90, 90, 90, 103, 103, 103, 103, 106, 106, 106, 106, 140, 140, 140, 140, 225, 225, 225, 225, 243, 243, 243, 243, 269, 269, 269, 269, 292, 292, 292, 292]}}, "density_of_states": {"bin_width_cm-1": 20, "percent_of_modes": [0, 1, 2, 6, 15, 13, 11, 8, 0, 0, 5, 11, 12, 14, 3]}, "mean_frequency_cm-1": 170, "mean_frequency_by_element_cm-1": {"Mg": 220, "Se": 145}, "debye_temperature_of_the_mean_frequency_K": 327, "widest_gap_cm-1": 61, "branch_groups": [{"branches": 20, "range_cm-1": [0, 153], "kinetic_energy_percent": {"Se": 91}}, {"branches": 4, "range_cm-1": [214, 225], "kinetic_energy_percent": {"Mg": 80, "Se": 20}}, {"branches": 12, "range_cm-1": [232, 296], "kinetic_energy_percent": {"Mg": 58, "Se": 42}}], "zero_point_energy_meV_per_atom": 31.7, "vibrational_free_energy_meV_per_atom": {"50 K": 31, "100 K": 27, "200 K": 9, "298 K": -21, "600 K": -155, "1000 K": -392}, "vibrational_entropy_J_per_K_mol_atoms": {"50 K": 3.4, "100 K": 11.2, "200 K": 24.4, "298 K": 33.4, "600 K": 50.3, "1000 K": 62.9}, "isochoric_heat_capacity_J_per_K_mol_atoms": {"50 K": 7.3, "100 K": 15.5, "200 K": 21.7, "298 K": 23.4, "600 K": 24.5, "1000 K": 24.8}, "isochoric_specific_heat_at_298_K_J_per_g_K": 0.385, "mean_on_site_force_constant_N_per_m": {"Mg": 74, "Se": 121}, "rms_displacement_along_one_axis_at_298_K_Å": {"Mg": 0.107, "Se": 0.093}, "rms_displacement_along_one_axis_at_0_K_Å": {"Mg": 0.06, "Se": 0.043}}, "ground_state": {"method": "r²SCAN", "program": "dft", "energy_above_hull_meV_per_atom": 0, "magnetic_order": "none"}, "notes_on_the_results": {"notes": ["The zone's boundary is listed only where a wave doubles the cell. The softest mode there has 87% of its kinetic energy on Se and 13% on Mg, and moves the atoms mostly across the wavevector."]}, "run_times": {"this_property": ["r²SCAN single point (12 atoms, 128 k-points): 11 s on 4 vCPUs (AMD EPYC).", "r²SCAN single point, 16 runs: from 13 s (12 atoms, 128 k-points) to 38 s (24 atoms, 64 k-points) on 16 vCPUs (AMD EPYC), summing to 7.3 min.", "r²SCAN DFPT permittivity and Born charges with their ground state (12 atoms, 54 k-points, further k-points of its own for the field's response): 11 s on 16 vCPUs (AMD EPYC).", "phonopy, phonon spectrum and thermal properties from given force constants (12 atoms): 2 s on 4 vCPUs (AMD EPYC).", "phonopy, phonon density of states from given force constants (12 atoms): 3 s on 4 vCPUs (AMD EPYC).", "phonopy, phonon dispersion from given force constants (12 atoms): 2 s on 4 vCPUs (AMD EPYC).", "Together these used 2.0 vCPU-hours."]}}